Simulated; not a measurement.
{"formula": "AgCuBr3", "space_group": "C2/c", "property": "electric field gradients and quadrupole couplings", "method": {"name": "r²SCAN+U+rVV10 (U = 3 eV on Cu)", "program": "dft", "known_error": "In our tests on 74 crystals, none a known magnet or with a U, 83 quadrupole couplings lay typically 10% from the measured ones, but small ones can be far off, and in four salts with nearly degenerate d orbitals Fe's Mössbauer splittings were mostly 1.6 to 3 times too large."}, "notes": ["The gradients are for atoms at rest. Vzz is the tensor's principal value of largest size. A coupling is the size of eQVzz/h, for the isotope's tabulated quadrupole moment Q (Stone, IAEA, INDC(NDS)-0833, 2021). A site's number counts its element's sites in the structure's order."], "caution": "The crystal's structure or ground state is in some doubt; see the notes after the results.", "values": {"sites": {"Ag1": {"Vzz_1e21_V_per_m2": 1.53, "asymmetry": 0.25}, "Ag2": {"Vzz_1e21_V_per_m2": 2.6, "asymmetry": 0.77}, "Cu": {"Vzz_1e21_V_per_m2": -0.99, "asymmetry": 0.57, "Vzz_axis": "towards a neighbouring Br", "isotope": "63Cu", "quadrupole_coupling_size_MHz": 5.26, "highest_NQR_line_MHz": 2.77}, "Br1": {"Vzz_1e21_V_per_m2": 15.9, "asymmetry": 0.36, "isotope": "79Br", "quadrupole_coupling_size_MHz": 118, "highest_NQR_line_MHz": 60.5}, "Br2": {"Vzz_1e21_V_per_m2": -25.8, "asymmetry": 0.75, "isotope": "79Br", "quadrupole_coupling_size_MHz": 192, "highest_NQR_line_MHz": 105}, "Br3": {"Vzz_1e21_V_per_m2": -28.5, "asymmetry": 0.18, "isotope": "79Br", "quadrupole_coupling_size_MHz": 213, "highest_NQR_line_MHz": 107}}}, "structure": {"cell": {"a": 12.742, "b": 12.008, "c": 6.776, "beta": 103.27}, "sites": [["Ag", "4e", 0, 0.0868, 0.25], ["Ag", "4e", 0, 0.7375, 0.25], ["Cu", "8f", 0.1768, 0.414, 0.2943], ["Br", "8f", 0.1252, 0.0869, 0.6284], ["Br", "8f", 0.1264, 0.2478, 0.1103], ["Br", "8f", 0.1322, 0.4146, 0.6191]], "relaxed_in": "r²SCAN+U+rVV10 (U = 3 eV on Cu)", "starting_structure": "a calculated one from the Alexandria database"}, "ground_state": {"method": "r²SCAN+U+rVV10", "program": "dft", "energy_above_hull_meV_per_atom": 50, "magnetic_order": "none"}, "notes_on_the_results": {"notes": ["By Löwdin's projections, Cu's d orbitals hold 9.77 electrons, and dxy + dx²−y² − (dxz + dyz)/2 − dz² is 0.00, with z along the axis of Vzz. These counts move charge from anions to cations, so they compare only between sites with like neighbours, and to about 0.03 electron. A positive imbalance makes Vzz more positive, but uneven p orbitals, which aren't counted, often outweigh it.", "At Ag1, Ag2, Br1, Br2 and Br3, a coarser mesh of k-points may change the gradient by up to a quarter, or by 0.04 × 10²¹ V/m² where it is small.", "The remaining notes are on the crystal's structure and ground state.", "The crystal comes out as a metal with its U, which suits insulators: a U favours moments, and an order of charges or orbitals that would open a gap can be missed."]}, "run_times": {"this_property": ["r²SCAN+U+rVV10 single point with electric field gradients, 2 runs (20 atoms): 45 s (405 k-points) and 67 s (196 k-points) on 16 vCPUs.", "r²SCAN+U+rVV10 single point (20 atoms, 196 k-points): 1.7 min on 16 vCPUs (Intel Xeon).", "Together these used 57 vCPU-minutes."]}}